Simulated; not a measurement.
{"formula": "Ba2AmTaO6", "space_group": "R-3", "property": "refractive index and optical absorption", "method": {"name": "r²SCAN by independent particles, moved to HSE06's gap, without excitons, local fields, phonons or spin–orbit coupling", "program": "dft", "known_error": "We have no test on magnets, and in our tests on 54 other crystals with direct gaps over 1.2 eV, it missed the refractive index measured below the gap by 3% on average."}, "notes": ["Spin–orbit coupling, which is left out, splits a partly filled f shell, and may change the gap and this spectrum markedly.", "The onsets share the error of HSE06's gap. We have no test on such magnets, and in our tests on four magnetic dioxides of actinides HSE06 missed the measured gap by 0.3 eV on average.", "Coordinates of k are in the reciprocal axes of the conventional cell.", "The remaining notes are on the crystal's structure and ground state.", "Nearly all the compounds of Am from which the hull is built are copies of like elements' compounds, so a missing competing phase is likelier than usual.", "A partly filled 5f shell has several states in r²SCAN, and a calculation can end in one that is up to 0.1 eV per atom above the lowest, with another gap and another ranking of the magnetic orders. In our tests against measurement, r²SCAN bound trivalent americium too weakly, by about 0.8 eV for each Am atom, and tetravalent by 0.4. So it can make americium divalent where it really isn't.", "The ground state's moments on americium are the spins alone, without the orbital moments that spin–orbit coupling brings. In trivalent americium, the usual kind, the orbital moment cancels the spin, so americium may really have no moment.", "r²SCAN puts the filled 5f levels of americium too high and the empty ones too low, so the real gap may be much wider than r²SCAN's, as it was by 1.5 to 2 eV in our tests of three dioxides.", "The ground state's two gaps alone don't show whether spin–orbit coupling has inverted the bands.", "With spin–orbit coupling a gap in r²SCAN is usually too narrow, unless the bands are inverted, so it needn't be nearer the real one than the gap without.", "r²SCAN can choose the wrong magnetic order, or give one to a crystal that really has none."], "caution": "Some of these results are doubtful; see the notes after them.", "structure": {"cell": {"a": 6.101, "c": 14.606}, "sites": [["Ba", "6c", 0, 0, 0.2521], ["Am", "3a", 0, 0, 0], ["Ta", "3b", 0, 0, 0.5], ["O", "18f", 0.0298, 0.4643, 0.2457]], "relaxed_in": "r²SCAN", "starting_structure": "a guess, made by putting other elements into another crystal's structure, with its cell estimated from like compounds, by learned potentials and a fit to DFT's volumes"}, "values": {"refractive_index_at_long_wavelengths": 2.02, "electronic_permittivity": 4.07, "refractive_index_at_589_nm": 2.07, "refractive_index_at_589_nm_by_polarisation": {"across c": 2.07, "along c": 2.06}, "birefringence_at_long_wavelengths": 0.015, "birefringence_at_589_nm": 0.014, "abbe_number": 23, "onset_of_direct_absorption_at_1_per_μm_eV": 3.25, "onset_above_band_gap_eV": 0.21, "onset_of_direct_absorption_at_10_per_μm_eV": 3.28, "direct_absorption_at_589_nm_per_μm": 0, "efficiency_of_an_ideal_solar_cell_0.5_μm_thick_by_direct_absorption_percent": 1.4}, "ground_state": {"method": "r²SCAN", "program": "dft", "energy_above_hull_meV_per_atom": 0, "magnetic_order": "ferromagnetic", "kind_of_order_is_decided_in_this_method": false}, "notes_on_the_results": {"notes": ["Every transition is moved up by 2.49 eV, which makes the least direct gap 3.25 eV, as in HSE06. The band gap in HSE06 is 3.04 eV, and without phonons nothing is absorbed between the two.", "The transition across r²SCAN's least direct gap, at a point near k = (0.42, −0.08, 0.02), is forbidden or nearly so: its Kane energy 2|p|²/m is under 0.01 eV. No transition at that point up to 3.0 eV higher has a mean Kane energy of 1 eV. But absorption is strong just above that gap, so the transition across the least direct gap doesn't describe the edge.", "Up to 10 eV, the mean ε₂, smoothed by 0.1 eV, has 5 peaks, of which the lowest in energy and the most prominent are 1.6 at 3.3 eV, 1.4 at 5.8 eV, 1.2 at 6.3 eV and 6.0 at 8.3 eV.", "Sunlight (AM1.5G) offers 1.7 mA/cm² above the band gap of 3.04 eV, of which a film 500 nm thick on a mirror, with no reflection at its front, absorbs 0.6 by direct transitions. With only the radiative loss of a perfect absorber with that gap, a film's efficiency would be 1.4%. That is as uncertain as the absorption near the edge.", "The shift exceeds the gap that it corrects, so the strength of the absorption near the edge is uncertain. Where that absorption is strong, the index is uncertain too, even at long wavelengths. In a magnet one shift for all transitions is crude, and those within an ion's own shell, which colour many such crystals, are missing. With Am, spin–orbit coupling could lower the edge by anything from almost nothing to about 1.2 eV, and no value from this spectrum is corrected for that. If p, d or f levels of Am form a band edge, spin–orbit coupling mixes them, which can brighten a weak or forbidden transition, though not one that parity forbids. r²SCAN misplaces the f levels of Am, so the transitions from or to them are unreliable.", "The remaining notes are on the crystal's structure and ground state.", "The magnetic order is undecided, since the lowest states are too close to rank with confidence."]}, "run_times": {"this_property": ["HSE06 single point with band energies, 2 runs (10 atoms, 50 k-points, bands at 3 k-points, spin-polarised): 1.7 to 2.2 min each on 16 vCPUs (Intel Xeon).", "PBEsol+U single point, 2 runs (10 atoms, 16 k-points, spin-polarised): 6 to 7 s each on 4 vCPUs (Intel Xeon).", "PBEsol+U search for the lowest filling of the orbitals (10 atoms, 16 k-points, spin-polarised, light settings): 23 s on 4 vCPUs (Intel Xeon).", "r²SCAN single point with independent-particle optics, 2 runs (10 atoms, 6×6×6 k-mesh, spin-polarised): 1.7 min (1 k-point for the optics, 41 empty bands) and 25 min (60 empty bands, k·p interpolation between the k-points) on 4 vCPUs (Intel Xeon).", "Together these used 2.8 vCPU-hours."]}}